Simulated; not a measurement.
{"material": "GaN with Lu on 33.3% of the cation sites, as a (0001) film at +3% biaxial strain", "series": ["GaN with 16 X on cation sites, in a cell of 48 formula units, as a film at +3% strain: the element X changes", "GaN with n Lu on cation sites, in a cell of 48 formula units, as a film at +3% strain: the number n changes", "GaN with 16 Lu on cation sites, in a cell of 48 formula units, as a film: the strain changes"], "method": "Plane-wave PAW DFT in our DFT code, with static nuclei, in a neutral periodic cell of 48 formula units, Ga32Lu16N48. Structures were searched with the learned potential PET-MAD, which also proposed the steps, and relaxed on r²SCAN+rVV10's forces at the k-point (¼, ¼, ¼). Values in r²SCAN, PBEsol and LDA are each relaxed again in that functional, on its own lattice, and HSE06's are single points on the r²SCAN+rVV10 structures. Energies, gaps and charges are taken on four k-points that include Γ, after a search for lower electronic states, which also tries spin in the main method, and in the others if the gap is narrow. A gap is between the last filled and the first empty level there, a defect's included. The smooth cutoff is centred at 570 eV, or 510 eV in HSE06. The film is a bulk cell with no surfaces, whose plane is held at this strain from the same composition's stress-free wurtzite phase (positive is tensile). Its height is free. The cations are in one fixed quasi-random arrangement. Coordinations are Hoppe's effective ones, with their weighted bond lengths. The dopants' and vacancies' sites aren't searched again in the reversed state, so it can differ in energy. Uniform reversal is a climbing elastic band on which the columns of atoms along c are held in step. The atoms are otherwise free. A barrier is its top over the starting state. That top wasn't tested for a second unstable direction, so a lower way may lie beside it. The polarisation is half the charge that a reversal moves along c, by Berry phases. Those phases, and the images' and the reversed state's energies, are at (¼, ¼, ¼). The steepest slope is the field along c at which the band's own path would run downhill throughout. Nothing is relaxed in a field, so it only estimates the intrinsic coercive field. Real films switch by nuclei and moving walls, at lower fields. The free path holds no atoms, and its barrier depends on the cell's size. It was searched with PET-MAD, on which its way between the saddles rests. The other methods have only the saddle that is highest in the main one.", "known_errors": ["The checks against measurements give mean differences, for r²SCAN+rVV10 unless another method is named. Our marks were set beforehand. A value's is in brackets, and changes between compositions or stresses have to be within 50% of their size, with 80% going the right way.", "The polarisation, against the remanent one of AlScN, AlBN, AlYN, AlGdN, GaScN and ZnMgO films: 7% off on 15 values (mark 10%); the changes are 37% off; 6 of 6 go the right way. This met our marks.", "The steepest slope of a uniform reversal's energy against its polarisation, in stress-free cells, against alloy films' coercive fields: 4.0 times as large on 9 values (mark 50%). This missed our marks. In clamped AlScN it's 6 times. Films switch by nuclei and moving walls.", "That slope's relative changes, against those of coercive fields: the changes are 39% off; 12 of 14 go the right way. This met our marks.", "Barriers have no measured values. Other dopants weren't checked, nor the effects of vacancies.", "VASP's r²SCAN+rVV10 differs by 1% on 6 barriers (of 228 meV per formula unit on average).", "In undoped crystals, on 24 barriers (of 409 meV per formula unit on average), the differences from the RPA are 3% for r²SCAN+rVV10, 4% for r²SCAN, 8% for PBEsol, 4% for LDA and 2% for HSE06.", "The free path is searched twice, the second time harder, and the lower sound one is kept. ", "Our DFT code warns that the Berry phases' mesh is coarse, but 2×2×4 k-points changed 7 polarisations by 0.2% at most.", "Another quasi-random arrangement of the dopants changed 12 uniform barriers by 4% on average, and 19 meV per formula unit at most."], "starting_state": {"r²SCAN+rVV10": {"a_A": 3.459, "c_A": 5.09, "c_over_a": 1.472, "mean_u": 0.4029, "least_and_most_buckling_of_a_column_A": [0.27, 0.61], "volume_per_cation_site_A3": 26.36, "by_element": {"Ga": {"coordination": 3.9, "bond_A": 1.99, "bader_charge_e": 1.62}, "Lu": {"coordination": 4.1, "bond_A": 2.202, "bader_charge_e": 1.96}, "N": {"coordination": 3.7, "bond_A": 2.037, "bader_charge_e": -1.73}}, "mean_stress_in_the_plane_GPa": 7.3}, "gap_eV": {"r²SCAN+rVV10": 1.94, "HSE06": 2.75}}, "uniform_reversal": {"by the layered hexagonal structure": {"motion": "Each buckled layer flattens, and buckles the other way.", "barrier_meV_per_formula_unit": {"r²SCAN+rVV10": 210.5, "r²SCAN": 218.2, "PBEsol": 193.9, "LDA": 199.3, "HSE06": 232.6}, "polarisation_uC_per_cm2": {"r²SCAN+rVV10": 94.9, "r²SCAN": 95.6, "PBEsol": 95.1, "LDA": 96.4}, "steepest_slope_as_a_field_there_and_back_MV_per_cm": {"r²SCAN+rVV10": [19.5, 19.5], "r²SCAN": [20.0, 20.0], "PBEsol": [17.9, 17.9], "LDA": [18.8, 18.7]}, "reversed_state's_energy_meV_per_formula_unit": {"r²SCAN+rVV10": 1.1, "r²SCAN": 1.2, "PBEsol": 1.1, "LDA": 1.2}, "r²SCAN+rVV10": {"anions'_mean_travel_against_the_cations_A": 0.988, "effective_charge_of_an_anion_over_that_travel_e": -3.16, "images": {"charge_switched_uC_per_cm2": [0.0, 6.2, 15.9, 30.6, 49.7, 71.8, 95.1, 117.9, 139.9, 159.0, 173.7, 183.6, 189.8], "energy_meV_per_formula_unit": [0.0, 8.8, 35.5, 81.0, 139.7, 190.5, 210.2, 191.4, 141.3, 83.1, 37.4, 10.1, 1.1], "largest_force_left_eV_per_A": 0.04}}, "top": {"r²SCAN+rVV10": {"a_A": 3.459, "c_A": 4.769, "c_over_a": 1.379, "mean_u": 0.5002, "least_and_most_buckling_of_a_column_A": [-0.01, 0.02], "volume_per_cation_site_A3": 24.7, "by_element": {"Ga": {"coordination": 3.5, "bond_A": 1.955, "bader_charge_e": 1.65}, "Lu": {"coordination": 4.5, "bond_A": 2.19, "bader_charge_e": 1.95}, "N": {"coordination": 3.5, "bond_A": 2.014, "bader_charge_e": -1.75}}, "mean_stress_in_the_plane_GPa": -4.7}, "gap_eV": {"r²SCAN+rVV10": 1.58, "HSE06": 2.37}}}}, "lowest_free_path_found": {"search": "PET-MAD relaxed 10 paths, towards 1 reversed state. The one that was kept, by its r²SCAN+rVV10 top, began as the route by the layered hexagonal structure, taken by single columns. It has 16 high summits in PET-MAD, of which r²SCAN+rVV10 refined 1.", "barrier_meV_per_formula_unit": {"r²SCAN+rVV10": 62.6, "r²SCAN": 59.4, "PBEsol": 58.9, "LDA": 62.9, "HSE06": 57.0}, "r²SCAN+rVV10": {"barrier_eV_per_cell": 3.0, "barrier_over_the_lowest_uniform_one": 0.3, "columns_at_the_top": {"under a fifth of the way": 9, "on their way": 1, "over four fifths of the way": 14}}, "top": {"r²SCAN+rVV10": {"a_A": 3.459, "c_A": 5.12, "c_over_a": 1.48, "mean_u": 0.5181, "least_and_most_buckling_of_a_column_A": [-0.62, 0.6], "volume_per_cation_site_A3": 26.52, "by_element": {"Ga": {"coordination": 3.9, "bond_A": 1.98, "bader_charge_e": 1.62}, "Lu": {"coordination": 4.2, "bond_A": 2.207, "bader_charge_e": 1.97}, "N": {"coordination": 3.7, "bond_A": 2.03, "bader_charge_e": -1.74}}, "mean_stress_in_the_plane_GPa": 5.8}, "gap_eV": {"r²SCAN+rVV10": 1.75, "HSE06": 2.54}}}, "changes": {"from": "GaN with Lu on 33.3% of the cation sites, as a (0001) film at 0% biaxial strain", "the barrier to uniform reversal by the layered hexagonal structure, in meV per formula unit": {"r²SCAN+rVV10": -131.8, "r²SCAN": -123.9, "PBEsol": -129.6, "LDA": -138.7, "HSE06": -125.9, "methods_agree_on_the_sign": "yes"}, "the barrier on the lowest free path found, in meV per formula unit": {"r²SCAN+rVV10": -11.4, "r²SCAN": -9.4, "PBEsol": -10.9, "LDA": -12.4, "HSE06": -6.4, "methods_agree_on_the_sign": "yes"}, "the polarisation that reverses by the layered hexagonal structure, in μC/cm²": {"r²SCAN+rVV10": -16.6, "r²SCAN": -15.8, "PBEsol": -16.6, "LDA": -17.4, "methods_agree_on_the_sign": "yes"}}, "r²SCAN+rVV10_structure_at_the_top_by_the_layered_hexagonal_structure": {"cell_A": [[10.376, 0.0, 0.0], [0.0, 11.981, 0.0], [0.0, 0.0, 9.538]], "fractional_positions": {"Ga": "0.0000 0.0212 0.9700; 0.1616 0.2515 0.9701; 0.9986 0.1591 0.2382; 0.9915 0.0059 0.4799; 0.1562 0.2501 0.4795; 0.9907 0.1732 0.7127; 0.1547 0.4172 0.7167; 0.9966 0.6765 0.2215; 0.1575 0.9248 0.2298; 0.9874 0.4999 0.4734; 0.9934 0.6693 0.7227; 0.1587 0.9239 0.7205; 0.3299 0.1642 0.2278; 0.4995 0.4039 0.2370; 0.5087 0.2439 0.4807; 0.3362 0.4944 0.9749; 0.5050 0.7367 0.9704; 0.5071 0.9186 0.2266; 0.5111 0.7502 0.4816; 0.5096 0.9116 0.7246; 0.8363 0.2511 0.9781; 0.6710 0.1583 0.2309; 0.6738 0.9962 0.4795; 0.8291 0.2462 0.4744; 0.6756 0.1638 0.7265; 0.8347 0.4158 0.7196; 0.6623 0.4979 0.9800; 0.8397 0.9229 0.2261; 0.6720 0.4977 0.4759; 0.8302 0.7535 0.4783; 0.6799 0.6688 0.7210; 0.8396 0.9228 0.7236", "Lu": "0.1612 0.4084 0.2267; 0.9967 0.4969 0.9659; 0.1632 0.7604 0.9738; 0.1542 0.7545 0.4750; 0.3340 0.9967 0.9782; 0.5037 0.2514 0.9866; 0.3395 0.0001 0.4730; 0.3267 0.1710 0.7238; 0.5129 0.4162 0.7245; 0.3385 0.6662 0.2245; 0.3337 0.4899 0.4771; 0.3375 0.6683 0.7256; 0.6709 0.9993 0.9729; 0.8278 0.4094 0.2310; 0.8299 0.7589 0.9686; 0.6699 0.6664 0.2328", "N": "0.9971 0.0026 0.2322; 0.1632 0.2290 0.2358; 0.9933 0.1673 0.4807; 0.1429 0.4126 0.4675; 0.9993 0.0095 0.7180; 0.1443 0.2595 0.7146; 0.9987 0.1801 0.9707; 0.1792 0.4107 0.9787; 0.9935 0.5191 0.2180; 0.1571 0.7609 0.2254; 0.9794 0.6590 0.4844; 0.1505 0.9312 0.4713; 0.9958 0.5017 0.7236; 0.1541 0.7603 0.7228; 0.9975 0.6689 0.9612; 0.1483 0.9355 0.9790; 0.3381 0.9996 0.2273; 0.4994 0.2400 0.2298; 0.3336 0.1822 0.4820; 0.5187 0.4043 0.4858; 0.3348 0.9868 0.7237; 0.5175 0.2386 0.7350; 0.3181 0.1734 0.9690; 0.5002 0.4266 0.9721; 0.3444 0.4854 0.2374; 0.5035 0.7648 0.2314; 0.3445 0.6730 0.4770; 0.5204 0.9098 0.4847; 0.3192 0.4887 0.7156; 0.5223 0.7502 0.7208; 0.3409 0.6564 0.9745; 0.5030 0.8925 0.9672; 0.6701 0.9964 0.2276; 0.8353 0.2312 0.2397; 0.6672 0.1590 0.4704; 0.8315 0.4121 0.4744; 0.6728 0.0015 0.7255; 0.8292 0.2528 0.7130; 0.6848 0.1723 0.9868; 0.8159 0.4092 0.9770; 0.6488 0.4885 0.2366; 0.8447 0.7647 0.2242; 0.6720 0.6644 0.4738; 0.8351 0.9167 0.4824; 0.6883 0.5110 0.7186; 0.8349 0.7581 0.7233; 0.6605 0.6548 0.9797; 0.8539 0.9334 0.9681"}}, "run_times": ["one route's r²SCAN+rVV10 relaxations and elastic bands in our DFT code, with starts and steps from PET-MAD (96 atoms): 882 s on 8 vCPUs (AMD EPYC 9755).", "a search for paths with PET-MAD, and its r²SCAN+rVV10 saddles in our DFT code, 2 runs (96 atoms): 2,319 to 7,083 s each on 16 vCPUs (AMD EPYC 9755, Intel Xeon 6975P-C).", "r²SCAN+rVV10 single points in our DFT code, with a search for lower electronic states and Bader charges (96 atoms): 697 s on 8 vCPUs (AMD EPYC 9755).", "the phases, bands and saddle relaxed again in r²SCAN, in our DFT code, with steps from PET-MAD (96 atoms): 936 s on 8 vCPUs (AMD EPYC 9755).", "r²SCAN single points in our DFT code, with a search for lower electronic states (96 atoms): 136 s on 8 vCPUs (AMD EPYC 9755).", "the phases, bands and saddle relaxed again in PBEsol, in our DFT code, with steps from PET-MAD (96 atoms): 513 s on 8 vCPUs (AMD EPYC 9755).", "PBEsol single points in our DFT code, with a search for lower electronic states (96 atoms): 120 s on 8 vCPUs (AMD EPYC 9755).", "the phases, bands and saddle relaxed again in LDA, in our DFT code, with steps from PET-MAD (96 atoms): 588 s on 8 vCPUs (AMD EPYC 9755).", "LDA single points in our DFT code, with a search for lower electronic states (96 atoms): 120 s on 8 vCPUs (AMD EPYC 9755).", "HSE06 single points in our DFT code, with a search for lower electronic states (96 atoms): 39 s on one H100.", "r²SCAN+rVV10 single points in our DFT code, with a search for lower electronic states and Berry phases (96 atoms): 302 s on 8 vCPUs (AMD EPYC 9755).", "r²SCAN single points in our DFT code, with a search for lower electronic states and Berry phases (96 atoms): 317 s on 8 vCPUs (AMD EPYC 9755).", "PBEsol single points in our DFT code, with a search for lower electronic states and Berry phases (96 atoms): 223 s on 8 vCPUs (AMD EPYC 9755).", "LDA single points in our DFT code, with a search for lower electronic states and Berry phases (96 atoms): 246 s on 8 vCPUs (AMD EPYC 9755)."]}